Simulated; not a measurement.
{"material": "Al₀.₇₅Ga₀.₂₅N/AlN on AlN(0001)", "family": "junctions of wurtzite nitrides and oxides", "design": {"substrate": "AlN", "face": "0001", "first": "Al0.75Ga0.25N", "second": "AlN"}, "junction": "Al₀.₇₅Ga₀.₂₅N/AlN on AlN(0001)", "substrate": "AlN", "face": "0001", "method": "VASP. Each layer is strained to the substrate's lattice and relaxed in r²SCAN+rVV10. Its band edges are HSE06's, plus the shift that spin–orbit coupling gives the valence edge in r²SCAN. A superlattice of the two, relaxed in r²SCAN, lines them up. An alloy's conduction edge is the centre of its lowest unfolded valley.", "check_against_measurements": {"summary": "Against ten measured wurtzite junctions, all with GaN or ZnO as one side, changes in the barrier for holes were worse than predicting none. That comes from ScAlN on GaN, which missed a second-hand value (Jin et al., 2020, as quoted by Lonergan et al., 2026) by 0.79 eV. Our DFT code gives the same barrier within 0.01, and the cause is unchecked. Scandium was left out of these rules after that was seen. The other nine missed by 0.07 on average, where their measured barriers average only 0.11 and none is over 0.25, so they miss the bar too. Of four barriers for electrons, two came out at about half the measured value, and one at over twice it. Larger barriers are unchecked, and the gaps weren't scored.", "properties": {"barrier for electrons": {"bar": "missed, with only four measured junctions against the six needed, which were 0.18 eV off on barriers that average 0.33", "least_change_taken_as_resolved": "0.35 eV"}, "barrier for holes": {"bar": "missed, with an error in a change of 0.25 eV, or 0.09 without one junction with scandium, where predicting no change has 0.17 and the bar is half of that", "least_change_taken_as_resolved": "0.35 eV"}}, "failed": {"barrier for holes, counting one junction with scandium, which was then left out of the family": "an error in a change of 0.25 eV, against a bar of 0.09 and 0.17 for predicting no change"}}, "limits": "The atoms are at rest and the interfaces abrupt. Each layer is taken as coherent and uniform, whether or not it could be grown so. This method's gaps are mostly too small, by up to about 0.3 eV in cubic III–V compounds, 0.5 in cubic II–VI ones and 0.9 in ZnO, so it can close a narrow gap that is really open. On this polar face the layers' polarisation gives them fields. The barriers are the steps at the interfaces, without those. An alloy's small cell can split its top valence bands without any strain, which lifts its valence edge. The small cell also mixes the valleys, so the conduction edge can lie 0.3 eV above the cell's lowest level, and is then uncertain by about 0.1. The line-up is the mean over two cuts of the alloy's cell, of which the first is shown.", "definition": "A barrier is the step in energy that a carrier meets in passing from the first layer into the second, as the mean of the superlattice's two interfaces. For electrons it is the second layer's conduction edge less the first's, and for holes the first layer's valence edge less the second's.", "barriers_eV": {"HSE06": {"electrons": 0.46, "holes": 0.131}, "HSE06 with spin–orbit coupling": {"electrons": 0.46, "holes": 0.135}}, "alignment_as_calculated": "of type I, with both carriers in the first layer, though its smaller barrier is near enough to zero for the method's error to change the type", "fields_along_0001_in_the_superlattices_layers_MV_per_cm": [-2.0, 1.9], "first_layer": {"material": "Al0.75Ga0.25N", "cell": "one special quasirandom structure of 32 atoms", "unstrained_a_by_Vegards_law_A": 3.122, "mean_strain_in_plane_percent": -0.64, "strain_along_growth_axis_percent": 0.47, "mean_tensile_stress_in_plane_GPa": -2.9, "mean_bond_lengths_A": {"Al–N": 1.885, "Ga–N": 1.936}, "band_gap_eV": {"HSE06": 5.045, "HSE06 with spin–orbit coupling": 5.042}, "HSE06_valleys_above_conduction_edge_eV": {"Γ": [0.0], "U": [1.04, 1.05, 1.03], "K": [1.27], "M": [1.9, 1.92, 1.9]}, "r2SCAN_splitting_of_top_two_valence_bands_by_strain_and_the_cells_low_symmetry_eV": 0.013, "structure_before_relaxing": {"cell_A": [[6.204, 0.0, 0.0], [-3.102, 5.373, 0.0], [0.0, 0.0, 10.085]], "symbols": ["Al", "N", "Al", "N", "Al", "N", "Ga", "N", "Al", "N", "Ga", "N", "Al", "N", "Al", "N", "Al", "N", "Al", "N", "Al", "N", "Ga", "N", "Al", "N", "Al", "N", "Ga", "N", "Al", "N"], "positions_A": [[-0.0, 1.791, 1.261], [-0.0, 1.791, 3.152], [1.551, 0.895, 3.782], [1.551, 0.895, 0.63], [-0.0, 1.791, 6.303], [-0.0, 1.791, 8.194], [1.551, 0.895, 8.824], [1.551, 0.895, 5.673], [-1.551, 4.477, 1.261], [-1.551, 4.477, 3.152], [-0.0, 3.582, 3.782], [-0.0, 3.582, 0.63], [-1.551, 4.477, 6.303], [-1.551, 4.477, 8.194], [-0.0, 3.582, 8.824], [-0.0, 3.582, 5.673], [3.102, 1.791, 1.261], [3.102, 1.791, 3.152], [4.653, 0.895, 3.782], [4.653, 0.895, 0.63], [3.102, 1.791, 6.303], [3.102, 1.791, 8.194], [4.653, 0.895, 8.824], [4.653, 0.895, 5.673], [1.551, 4.477, 1.261], [1.551, 4.477, 3.152], [3.102, 3.582, 3.782], [3.102, 3.582, 0.63], [1.551, 4.477, 6.303], [1.551, 4.477, 8.194], [3.102, 3.582, 8.824], [3.102, 3.582, 5.673]]}, "structure_after_relaxing": {"cell_A": [[6.204, 0.0, 0.0], [-3.102, 5.373, 0.0], [0.0, 0.0, 10.094]], "symbols": ["Al", "N", "Al", "N", "Al", "N", "Ga", "N", "Al", "N", "Ga", "N", "Al", "N", "Al", "N", "Al", "N", "Al", "N", "Al", "N", "Ga", "N", "Al", "N", "Al", "N", "Ga", "N", "Al", "N"], "positions_A": [[0.001, 1.794, 1.264], [0.003, 1.752, 3.15], [1.551, 0.893, 3.774], [1.554, 0.898, 0.689], [0.001, 1.785, 6.287], [-0.001, 1.828, 8.176], [1.553, 0.898, 8.829], [1.551, 0.891, 5.681], [-1.554, 4.474, 1.252], [-1.586, 4.497, 3.14], [-0.002, 3.583, 3.773], [-0.003, 3.579, 0.644], [-1.557, 4.478, 6.299], [-1.554, 4.439, 8.198], [-0.007, 3.58, 8.833], [-0.033, 3.565, 5.714], [3.1, 1.797, 1.276], [3.099, 1.792, 3.172], [4.653, 0.896, 3.762], [4.65, 0.9, 0.701], [3.102, 1.793, 6.272], [3.102, 1.832, 8.163], [4.65, 0.906, 8.843], [4.654, 0.93, 5.659], [1.553, 4.471, 1.249], [1.585, 4.493, 3.144], [3.104, 3.582, 3.765], [3.105, 3.576, 0.64], [1.559, 4.478, 6.307], [1.553, 4.441, 8.259], [3.108, 3.578, 8.835], [3.137, 3.566, 5.654]]}}, "second_layer": {"material": "AlN", "cell": "four atoms", "unstrained_a_by_Vegards_law_A": 3.102, "mean_strain_in_plane_percent": 0.0, "strain_along_growth_axis_percent": 0.0, "mean_tensile_stress_in_plane_GPa": 0.0, "mean_bond_lengths_A": {"Al–N": 1.888}, "band_gap_eV": {"HSE06": 5.637, "HSE06 with spin–orbit coupling": 5.636}, "HSE06_valleys_above_conduction_edge_eV": {"Γ": [-0.0], "U": [0.67, 0.67, 0.67], "K": [0.71], "M": [1.55, 1.55, 1.55]}, "r2SCAN_splitting_of_top_two_valence_bands_eV": 0.223, "structure_before_relaxing": {"cell_A": [[3.102, 0.0, 0.0], [-1.551, 2.686, 0.0], [0.0, 0.0, 4.97]], "symbols": ["Al", "N", "Al", "N"], "positions_A": [[-0.0, 1.791, 1.242], [-0.0, 1.791, 3.106], [1.551, 0.895, 3.728], [1.551, 0.895, 0.621]]}, "structure_after_relaxing": {"cell_A": [[3.102, 0.0, 0.0], [-1.551, 2.686, 0.0], [0.0, 0.0, 4.97]], "symbols": ["Al", "N", "Al", "N"], "positions_A": [[0.0, 1.791, 1.226], [-0.0, 1.791, 3.123], [1.551, 0.895, 3.711], [1.551, 0.895, 0.638]]}}, "superlattice_before_relaxing": {"cell_A": [[6.204, 0.0, 0.0], [-3.102, 5.373, 0.0], [0.0, 0.0, 30.051]], "symbols": ["Al", "N", "Al", "N", "Al", "N", "Ga", "N", "Al", "N", "Ga", "N", "Al", "N", "Al", "N", "Al", "N", "Al", "N", "Al", "N", "Ga", "N", "Al", "N", "Al", "N", "Ga", "N", "Al", "N", "Al", "N", "Al", "N", "Al", "N", "Ga", "N", "Al", "N", "Al", "N", "Al", "N", "Al", "N", "Al", "N", "Al", "N", "Al", "N", "Al", "N", "Al", "N", "Al", "N", "Al", "N", "Al", "N", "Al", "N", "Al", "N", "Al", "N", "Al", "N", "Al", "N", "Al", "N", "Al", "N", "Al", "N", "Al", "N", "Al", "N", "Al", "N", "Al", "N", "Al", "N", "Al", "N", "Al", "N", "Al", "N"], "positions_A": [[0.001, 1.794, 1.264], [0.003, 1.752, 3.15], [1.551, 0.893, 3.774], [1.554, 0.898, 0.689], [0.001, 1.785, 6.287], [-0.001, 1.828, 8.176], [1.553, 0.898, 8.829], [1.551, 0.891, 5.681], [-1.554, 4.474, 1.252], [-1.586, 4.497, 3.14], [-0.002, 3.583, 3.773], [-0.003, 3.579, 0.644], [-1.557, 4.478, 6.299], [-1.554, 4.439, 8.198], [-0.007, 3.58, 8.833], [-0.033, 3.565, 5.714], [3.1, 1.797, 1.276], [3.099, 1.792, 3.172], [4.653, 0.896, 3.762], [4.65, 0.9, 0.701], [3.102, 1.793, 6.272], [3.102, 1.832, 8.163], [4.65, 0.906, 8.843], [4.654, 0.93, 5.659], [1.553, 4.471, 1.249], [1.585, 4.493, 3.144], [3.104, 3.582, 3.765], [3.105, 3.576, 0.64], [1.559, 4.478, 6.307], [1.553, 4.441, 8.259], [3.108, 3.578, 8.835], [3.137, 3.566, 5.654], [0.001, 1.794, 11.358], [0.003, 1.752, 13.244], [1.551, 0.893, 13.867], [1.554, 0.898, 10.783], [-1.554, 4.474, 11.345], [-1.586, 4.497, 13.233], [-0.002, 3.583, 13.866], [-0.003, 3.579, 10.738], [3.1, 1.797, 11.369], [3.099, 1.792, 13.266], [4.653, 0.896, 13.856], [4.65, 0.9, 10.794], [1.553, 4.471, 11.342], [1.585, 4.493, 13.237], [3.104, 3.582, 13.859], [3.105, 3.576, 10.734], [-0.0, 1.791, 16.366], [-0.0, 1.791, 18.263], [1.551, 0.895, 18.851], [1.551, 0.895, 15.778], [-0.0, 1.791, 21.336], [-0.0, 1.791, 23.234], [1.551, 0.895, 23.822], [1.551, 0.895, 20.748], [-0.0, 1.791, 26.307], [-0.0, 1.791, 28.204], [1.551, 0.895, 28.792], [1.551, 0.895, 25.719], [-1.551, 4.477, 16.366], [-1.551, 4.477, 18.263], [-0.0, 3.582, 18.851], [-0.0, 3.582, 15.778], [-1.551, 4.477, 21.336], [-1.551, 4.477, 23.234], [-0.0, 3.582, 23.822], [-0.0, 3.582, 20.748], [-1.551, 4.477, 26.307], [-1.551, 4.477, 28.204], [-0.0, 3.582, 28.792], [-0.0, 3.582, 25.719], [3.102, 1.791, 16.366], [3.102, 1.791, 18.263], [4.653, 0.895, 18.851], [4.653, 0.895, 15.778], [3.102, 1.791, 21.336], [3.102, 1.791, 23.234], [4.653, 0.895, 23.822], [4.653, 0.895, 20.748], [3.102, 1.791, 26.307], [3.102, 1.791, 28.204], [4.653, 0.895, 28.792], [4.653, 0.895, 25.719], [1.551, 4.477, 16.366], [1.551, 4.477, 18.263], [3.102, 3.582, 18.851], [3.102, 3.582, 15.778], [1.551, 4.477, 21.336], [1.551, 4.477, 23.234], [3.102, 3.582, 23.822], [3.102, 3.582, 20.748], [1.551, 4.477, 26.307], [1.551, 4.477, 28.204], [3.102, 3.582, 28.792], [3.102, 3.582, 25.719]]}, "superlattice_after_relaxing": {"cell_A": [[6.204, 0.0, 0.0], [-3.102, 5.373, 0.0], [0.0, 0.0, 30.051]], "symbols": ["Al", "N", "Al", "N", "Al", "N", "Ga", "N", "Al", "N", "Ga", "N", "Al", "N", "Al", "N", "Al", "N", "Al", "N", "Al", "N", "Ga", "N", "Al", "N", "Al", "N", "Ga", "N", "Al", "N", "Al", "N", "Al", "N", "Al", "N", "Ga", "N", "Al", "N", "Al", "N", "Al", "N", "Al", "N", "Al", "N", "Al", "N", "Al", "N", "Al", "N", "Al", "N", "Al", "N", "Al", "N", "Al", "N", "Al", "N", "Al", "N", "Al", "N", "Al", "N", "Al", "N", "Al", "N", "Al", "N", "Al", "N", "Al", "N", "Al", "N", "Al", "N", "Al", "N", "Al", "N", "Al", "N", "Al", "N", "Al", "N"], "positions_A": [[0.001, 1.786, 1.244], [0.002, 1.749, 3.137], [1.551, 0.894, 3.761], [1.553, 0.897, 0.648], [0.001, 1.786, 6.278], [0.0, 1.829, 8.172], [1.554, 0.899, 8.825], [1.55, 0.893, 5.674], [-1.554, 4.48, 1.242], [-1.586, 4.5, 3.133], [-0.003, 3.582, 3.759], [0.0, 3.581, 0.659], [-1.557, 4.479, 6.288], [-1.554, 4.441, 8.194], [-0.007, 3.581, 8.825], [-0.034, 3.565, 5.707], [3.101, 1.79, 1.252], [3.1, 1.789, 3.157], [4.653, 0.898, 3.752], [4.651, 0.896, 0.652], [3.102, 1.794, 6.262], [3.101, 1.833, 8.159], [4.65, 0.907, 8.835], [4.654, 0.933, 5.653], [1.554, 4.479, 1.246], [1.585, 4.497, 3.141], [3.105, 3.581, 3.748], [3.102, 3.579, 0.652], [1.558, 4.478, 6.294], [1.553, 4.442, 8.254], [3.108, 3.579, 8.827], [3.138, 3.565, 5.645], [0.0, 1.795, 11.356], [0.001, 1.754, 13.247], [1.551, 0.895, 13.859], [1.554, 0.899, 10.787], [-1.554, 4.473, 11.344], [-1.586, 4.495, 13.239], [0.001, 3.584, 13.869], [-0.003, 3.58, 10.737], [3.102, 1.799, 11.366], [3.101, 1.794, 13.268], [4.652, 0.894, 13.856], [4.65, 0.902, 10.793], [1.554, 4.473, 11.336], [1.586, 4.494, 13.234], [3.101, 3.582, 13.862], [3.105, 3.577, 10.732], [-0.0, 1.783, 16.369], [-0.0, 1.787, 18.264], [1.552, 0.896, 18.858], [1.55, 0.894, 15.761], [-0.0, 1.791, 21.343], [0.0, 1.79, 23.239], [1.551, 0.894, 23.833], [1.552, 0.895, 20.752], [-0.0, 1.79, 26.322], [-0.0, 1.791, 28.218], [1.552, 0.896, 28.807], [1.551, 0.895, 25.729], [-1.557, 4.481, 16.371], [-1.554, 4.479, 18.265], [-0.0, 3.581, 18.851], [-0.0, 3.582, 15.822], [-1.551, 4.477, 21.343], [-1.551, 4.476, 23.239], [-0.0, 3.581, 23.833], [-0.0, 3.581, 20.748], [-1.551, 4.476, 26.322], [-1.551, 4.476, 28.218], [0.0, 3.581, 28.813], [0.0, 3.581, 25.729], [3.102, 1.79, 16.357], [3.102, 1.79, 18.257], [4.652, 0.896, 18.858], [4.653, 0.894, 15.759], [3.102, 1.79, 21.346], [3.102, 1.79, 23.241], [4.653, 0.894, 23.832], [4.652, 0.895, 20.752], [3.102, 1.79, 26.319], [3.102, 1.79, 28.214], [4.652, 0.895, 28.809], [4.653, 0.894, 25.728], [1.557, 4.481, 16.372], [1.554, 4.479, 18.265], [3.102, 3.58, 18.858], [3.102, 3.583, 15.762], [1.55, 4.477, 21.343], [1.551, 4.476, 23.239], [3.102, 3.581, 23.833], [3.102, 3.58, 20.752], [1.551, 4.477, 26.322], [1.551, 4.477, 28.218], [3.102, 3.58, 28.809], [3.102, 3.582, 25.728]]}, "run_times": ["r²SCAN+rVV10 relaxation of a strained layer in VASP, 2 runs (4 to 32 atoms): 98 to 926 s each on 16 vCPUs (AMD EPYC, Intel Xeon).", "r²SCAN and HSE06 levels of a strained layer in VASP, 2 runs (4 to 32 atoms): 66 to 957 s each on 16 vCPUs (AMD EPYC, Intel Xeon).", "r²SCAN levels of a strained layer, without and with spin–orbit coupling, in VASP, 2 runs (4 to 32 atoms): 37 to 460 s each on 16 vCPUs (Intel Xeon).", "r²SCAN relaxation of the superlattice in VASP, 2 runs (96 atoms): 632 to 691 s each on 60 vCPUs (Intel Xeon)."]}